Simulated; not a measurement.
{"subject": "A step of wet etching: the Ge–Si bond of Ge(SiH₃)₂(OH)–SiH₃, attacked in water by OH⁻, with 3 further water molecules", "context": "The cluster is a free molecule that stands for one site of SiGe, with no lattice to hold it. The etchant is met in TMAH, KOH and ammonia baths. Clusters and etchants are crossed systematically, so this needn't be a workable etch, and one step's rate isn't a film's etch rate.", "cluster_smiles": "[OH][Ge:1]([SiH3])([SiH3])[SiH3:2]", "etchant_smiles": "[OH-:3]", "numbered_atoms": "1 is the centre, 2 leaves it, and 3 or an atom like it attacks. Protons on N, O, S and halogens are free to move, so the names are of the starting forms.", "total_charge": -1, "method": {"search": "A learned potential (OrbMol-v2), with a correction for the solvent that we fitted to DFT, searched at random for the complexes, intermediates and saddles, with protons passing directly or by way of the other molecules. It kept only paths on which the named etchant breaks the named bond, though a water may bind the centre too, and which leave the cluster's other bonds whole. So an attack by another of the molecules, on another bond or on a capping group may be faster. Most of that search ran on a quicker network that we taught to copy the potential, which then refined the lowest. All structures are closed shells, so no path by way of radicals, or of the solid's own electrons and holes, was searched.", "structures_and_vibrations": "B3LYP-D4 in PySCF, in a C-PCM continuum of water with SMD's radii (but at least 2 Å for metals), then converged the lowest candidates, followed each saddle downhill to both its ends by relaxations in short steps, and gave the vibrations, by differences of its forces. Its basis is def2-SVP on H to F, and def2-TZVP on heavier atoms without the main groups' f functions, with diffuse functions on N, chalcogens and halogens. Every structure, vibration and energy here is from DFT or beyond. ", "energies": "Final energies are single points by PySCF, in the def2-TZVPD basis with density fitting, in SMD's continuum of water at 25 °C, with SMD18's radii for Br and I and at least 2 Å for each metal. Elements past Kr have def2's scalar-relativistic core potentials, and there is no other relativity, no spin–orbit coupling and no counterpoise correction. The second continuum is C-PCM, with 1.2 times the van der Waals radii (1.32 Å for H, and at least 2.4 Å for metals) and no surface tensions. The values in a vacuum are on the same structures. There most ions with two or more negative charges don't bind their last electrons, which only the basis holds in. CCSD(T) is a composite estimate of its basis limit in a vacuum, with ωB97M-V's solvation energy added: Hartree–Fock in quadruple zeta, MP2's correlation extrapolated from triple and quadruple zeta (both by PySCF), and Psi4's DLPNO-CCSD(T) less its local MP2 in triple zeta, with its normal cut-offs, but for a tight one on pairs and looser ones on triples. The bases are jun-cc-pV(n+d)Z for H, B to F and Al to Cl, cc-pwCVnZ for the d block, and aug-cc-pwCVnZ less its highest diffuse shell for the heavier p block, with core potentials from Cu on. The d block's outer cores and the heavier p block's d shells are correlated, and other cores are frozen. On 14 small reactions of ours, the local approximation was 0.014 eV (0.6% of their mean size) from canonical CCSD(T) on average, and at most 0.04 eV (3%), and bound every complex a little too weakly.", "charges_and_bond_orders": "Charges, Wiberg's bond orders (both in intrinsic atomic orbitals) and frontier levels are ωB97M-V's in SMD. Atoms are numbered by their lines in that point's own structure, and angles are in degrees.", "free_energies": "A free energy adds to each method's energy the zero-point and thermal terms of a rigid rotor and harmonic oscillator, with Grimme's free-rotor entropy for soft modes, at 1 mol/L. Each state is the lowest arrangement that was found for it, with no symmetry number or entropy of conformers, so values are for one bond. Changes of conformer and of hydrogen bonds, the moves of protons away from an intermediate's centre or within the reactants' and products' complexes, and a metal's uptake of water are all taken to be fast.", "barriers_and_rates": "The barrier is the largest rise in free energy along the path, from the separate reactants, their complex, or any intermediate that is reached before that rise's top. B3LYP-D4, with estimated thermal terms, judges which minima off the path are so reached. But where such a minimum seemed deep enough to raise the barrier, and its way in lay within about 30 kJ/mol of that top, ωB97M-V at 25 °C settles it for all methods. Every method's barrier is along the path that is lowest by ωB97M-V, which needn't be its own lowest. Rates are Eyring's, with no tunnelling or recrossing. The continuum is that of pure water at 25 °C at every temperature, which is a rough stand-in for a hot or concentrated bath, and its own entropy is counted in the energy. Bringing molecules together costs a gas's entropy here, so a barrier from the separate reactants probably grows too fast with temperature, by roughly 15 kJ/mol in 100 K, and these rates give no reliable activation energy."}, "known_errors": "These calculations missed their check against measurements, in every method. On 31 measured rates of molecules in water, ωB97M-V's barriers are 13 kJ/mol (17%) off on average, which is over a hundredfold in rate. It orders 49 of 53 clearly different pairs of molecules' rates rightly, but its differences are about as far off as the measured ones are large. Against 19 etch rates of Si, Ge and their compounds, each taken as one site's barrier, it's 27 kJ/mol (30%) off, and orders only 16 of 21 clear pairs rightly, so it doesn't predict selectivities. Its 22 activation energies are 30 kJ/mol (51%) too low on average. No molecule tested an oxidation, fluoride's attack on Si, or any bond of Si or Ge but Si–O, and nothing tested HfO₂, ZrO₂, a low-k film or any III–V compound but AlN. For bonds of Ge, ωB97M-V rightly makes SiGe slower than Si in TMAH, but with a barrier 40 kJ/mol (46%) too high. That of Ge in H₂O₂ is 57 (83%) too high, which wrongly makes it slower than Si there, though it really etches far faster. Water's own path also runs in such a bath, so a barrier above water's doesn't mean that this etchant slows the step. In our own tests, three new searches in place of the one, with an earlier and less thorough way of following them up, moved 102 barriers by 4 kJ/mol (6%) on average, 13 of them by over 10, and by at most 26. Converging and vibrating the structures again in a triple-zeta basis on every atom moved 21 smaller cases' barriers by 1.2 kJ/mol (1.4%) on average, and by at most 4. The forces leave out the grid's response. Adding it, on a finer grid, moved 34 structures' free energies by 0.3 kJ/mol on average (0.4% of a typical barrier), and by at most 3.", "separate_reactants": {"about": "The zero of every level is the cluster alone at 1 mol/L, and the etchant together with its waters at 1 mol/L, each in the continuum.", "cluster": {"centre": "Ge2", "centre's_charge": 0.33, "centre's_neighbours": [{"atoms": "Ge2–Si5", "group": "SiH₃, which leaves", "length_ang": 2.404, "bond_order": 0.96, "charge": 0.42}, {"atoms": "Ge2–O1", "group": "OH", "length_ang": 1.852, "bond_order": 0.73, "charge": -0.89, "hydrogen_bonds_accepted": 0, "angle_from_the_leaving_atom": 107}, {"atoms": "Ge2–Si3", "group": "SiH₃", "length_ang": 2.396, "bond_order": 0.97, "charge": 0.44, "angle_from_the_leaving_atom": 113}, {"atoms": "Ge2–Si4", "group": "SiH₃", "length_ang": 2.404, "bond_order": 0.96, "charge": 0.42, "angle_from_the_leaving_atom": 113}], "highest_filled_eV": -9.252, "lowest_empty_eV": 0.746}, "etchant_with_its_waters": {"molecules": "OH⁻ + 3 H₂O", "highest_filled_eV": -9.85}}, "mechanism": "direct: no adduct of the new group was found to lie on the path", "lowest_path_found": [{"point": "the reactants' complex", "molecules": "GeSi₃H₉O⁻ + 4 H₂O", "free_energy_at_25_C_kJ_per_mol": {"ωB97M-V": 10.6, "PBE0-D3(BJ)": 4.6, "r²SCAN-D4": 0.8, "LC-ωPBE-D3(BJ)": 10.3, "ωB97M-V in C-PCM": 8.6}, "energy_without_thermal_terms_by_ωB97M-V_kJ_per_mol": -53.2, "centre": "Ge2", "centre's_charge": 0.33, "centre's_neighbours": [{"atoms": "Ge2–Si5", "group": "SiH₃, which leaves", "length_ang": 2.404, "bond_order": 0.95, "charge": 0.4}, {"atoms": "Ge2–O1", "group": "O", "length_ang": 1.794, "bond_order": 0.85, "charge": -0.95, "hydrogen_bonds_accepted": 3, "angle_from_the_leaving_atom": 108}, {"atoms": "Ge2–Si3", "group": "SiH₃", "length_ang": 2.404, "bond_order": 0.95, "charge": 0.4, "angle_from_the_leaving_atom": 111}, {"atoms": "Ge2–Si4", "group": "SiH₃", "length_ang": 2.406, "bond_order": 0.95, "charge": 0.39, "angle_from_the_leaving_atom": 110}]}, {"point": "held point 1", "what": "No lower saddle was found for this part, in which Ge2–O6 forms, Ge2–Si5 breaks and H26 moves from O6 to O9. In its place this is the structure relaxed with Ge2–Si5 held apart, from which DFT falls to the bonded side when it's let go.", "force_left_on_that_bond_eV_per_ang": 0.07, "free_energy_at_25_C_kJ_per_mol": {"ωB97M-V": 87.3, "PBE0-D3(BJ)": 92.4, "r²SCAN-D4": 90.1, "LC-ωPBE-D3(BJ)": 105.9, "ωB97M-V in C-PCM": 84.3}, "energy_without_thermal_terms_by_ωB97M-V_kJ_per_mol": 21.3, "centre": "Ge2", "centre's_charge": 0.86, "centre's_neighbours": [{"atoms": "Ge2–Si5", "group": "SiH₃, which leaves", "length_ang": 3.908, "bond_order": 0, "charge": -0.3}, {"atoms": "Ge2–O1", "group": "OH", "length_ang": 1.826, "bond_order": 0.73, "charge": -0.85, "hydrogen_bonds_accepted": 1, "angle_from_the_leaving_atom": 59}, {"atoms": "Ge2–Si3", "group": "SiH₃", "length_ang": 2.41, "bond_order": 0.93, "charge": 0.39, "angle_from_the_leaving_atom": 78}, {"atoms": "Ge2–Si4", "group": "SiH₃", "length_ang": 2.415, "bond_order": 0.93, "charge": 0.42, "angle_from_the_leaving_atom": 86}, {"atoms": "Ge2–O6", "group": "OH", "length_ang": 1.837, "bond_order": 0.72, "charge": -0.84, "hydrogen_bonds_accepted": 1, "angle_from_the_leaving_atom": 154}]}, {"point": "intermediate 1", "what": "an intermediate with the bond broken and a new group on the centre", "molecules": "GeSi₂H₈O₂ + SiH₃⁻ + 3 H₂O", "free_energy_at_25_C_kJ_per_mol": {"ωB97M-V": 76.9, "PBE0-D3(BJ)": 81.3, "r²SCAN-D4": 78.8, "LC-ωPBE-D3(BJ)": 94.9, "ωB97M-V in C-PCM": 70.3}, "energy_without_thermal_terms_by_ωB97M-V_kJ_per_mol": 11.2, "centre": "Ge2", "centre's_charge": 0.81, "centre's_neighbours": [{"atoms": "Ge2–Si5", "group": "SiH₃, which leaves", "length_ang": 4.149, "bond_order": 0, "charge": -0.27}, {"atoms": "Ge2–O1", "group": "OH", "length_ang": 1.83, "bond_order": 0.74, "charge": -0.86, "hydrogen_bonds_accepted": 1, "angle_from_the_leaving_atom": 96}, {"atoms": "Ge2–Si3", "group": "SiH₃", "length_ang": 2.401, "bond_order": 0.95, "charge": 0.42, "angle_from_the_leaving_atom": 66}, {"atoms": "Ge2–Si4", "group": "SiH₃", "length_ang": 2.401, "bond_order": 0.95, "charge": 0.42, "angle_from_the_leaving_atom": 149}, {"atoms": "Ge2–O6", "group": "OH", "length_ang": 1.826, "bond_order": 0.75, "charge": -0.86, "hydrogen_bonds_accepted": 1, "angle_from_the_leaving_atom": 50}]}, {"point": "saddle 1", "what": "Between the two ends of its descents, H20 moves from O6 to Si5.", "unstable_mode_per_cm": "1180i", "that_mode_mostly_changes": ["O6–H20", "Si5–H20"], "free_energy_at_25_C_kJ_per_mol": {"ωB97M-V": 87.4, "PBE0-D3(BJ)": 86.3, "r²SCAN-D4": 74.0, "LC-ωPBE-D3(BJ)": 98.7, "ωB97M-V in C-PCM": 81.3}, "energy_without_thermal_terms_by_ωB97M-V_kJ_per_mol": 39.2, "centre": "Ge2", "centre's_charge": 0.82, "centre's_neighbours": [{"atoms": "Ge2–Si5", "group": "SiH₃, which leaves", "length_ang": 4.097, "bond_order": 0, "charge": 0.01}, {"atoms": "Ge2–O1", "group": "OH", "length_ang": 1.832, "bond_order": 0.74, "charge": -0.92, "hydrogen_bonds_accepted": 0, "angle_from_the_leaving_atom": 103}, {"atoms": "Ge2–Si3", "group": "SiH₃", "length_ang": 2.404, "bond_order": 0.94, "charge": 0.4, "angle_from_the_leaving_atom": 69}, {"atoms": "Ge2–Si4", "group": "SiH₃", "length_ang": 2.406, "bond_order": 0.94, "charge": 0.38, "angle_from_the_leaving_atom": 143}, {"atoms": "Ge2–O6", "group": "OH", "length_ang": 1.8, "bond_order": 0.81, "charge": -0.89, "hydrogen_bonds_accepted": 2, "angle_from_the_leaving_atom": 44}], "other_changing_bonds": [{"atoms": "Si5–H20", "length_ang": 1.829, "bond_order": 0.56}, {"atoms": "O6–H20", "length_ang": 1.253, "bond_order": 0.38}]}, {"point": "the products' complex", "molecules": "GeSi₂H₇O₂⁻ + SiH₄ + 3 H₂O", "free_energy_at_25_C_kJ_per_mol": {"ωB97M-V": 4.3, "PBE0-D3(BJ)": 20.9, "r²SCAN-D4": 5.5, "LC-ωPBE-D3(BJ)": 14.3, "ωB97M-V in C-PCM": 5.5}, "energy_without_thermal_terms_by_ωB97M-V_kJ_per_mol": -53.9, "centre": "Ge2", "centre's_charge": 0.83, "centre's_neighbours": [{"atoms": "Ge2–Si5", "group": "SiH₄, which leaves", "length_ang": 4.071, "bond_order": 0, "charge": 0.57}, {"atoms": "Ge2–O1", "group": "OH", "length_ang": 1.871, "bond_order": 0.66, "charge": -0.87, "hydrogen_bonds_accepted": 1}, {"atoms": "Ge2–Si3", "group": "SiH₃", "length_ang": 2.412, "bond_order": 0.93, "charge": 0.38}, {"atoms": "Ge2–Si4", "group": "SiH₃", "length_ang": 2.417, "bond_order": 0.93, "charge": 0.36}, {"atoms": "Ge2–O6", "group": "O", "length_ang": 1.754, "bond_order": 0.95, "charge": -1.0, "hydrogen_bonds_accepted": 2}]}], "barrier": {"at_25_C_kJ_per_mol": {"ωB97M-V": 87.4, "PBE0-D3(BJ)": 92.4, "r²SCAN-D4": 90.1, "LC-ωPBE-D3(BJ)": 105.9, "ωB97M-V in C-PCM": 84.3}, "range_over_the_methods_kJ_per_mol": 21.6, "that_range_as_percent_of_ωB97M-V's_barrier": 25, "by_ωB97M-V_it_runs": "from the separate reactants to saddle 1", "its_parts_by_ωB97M-V_kJ_per_mol": {"energy_in_a_vacuum": -27.5, "the_continuum": 66.7, "zero_point_energy": -3.8, "thermal_enthalpy": -0.1, "minus_T_times_entropy": 52.1}, "the_same_rise_by_the_structures'_B3LYP-D4_kJ_per_mol": 92.0}, "rates": [{"celsius": 25, "barrier_by_ωB97M-V_kJ_per_mol": 87.4, "log10_of_the_rate_per_second_with_1_mol_per_L_of_etchant": {"ωB97M-V": -2.5, "PBE0-D3(BJ)": -3.4, "r²SCAN-D4": -3.0, "LC-ωPBE-D3(BJ)": -5.8, "ωB97M-V in C-PCM": -2.0}, "log10_of_the_dilute_rate_constant_from_the_separate_reactants_by_ωB97M-V_L_per_mol_s": -2.5}, {"celsius": 80, "barrier_by_ωB97M-V_kJ_per_mol": 97.6, "log10_of_the_rate_per_second_with_1_mol_per_L_of_etchant": {"ωB97M-V": -1.6, "PBE0-D3(BJ)": -2.3, "r²SCAN-D4": -2.0, "LC-ωPBE-D3(BJ)": -4.3, "ωB97M-V in C-PCM": -1.1}}], "another_path": {"mechanism": "associative: the centre takes a new group, and the bond breaks afterwards", "points": ["the reactants' complex", {"point": "saddle 2", "what": "Between the two ends of its descents, Ge2–O7 forms and H24 moves from O7 to O8.", "unstable_mode_per_cm": "669i", "that_mode_mostly_changes": ["O8–H24", "O7–H24"], "free_energy_at_25_C_kJ_per_mol": {"ωB97M-V": 28.2, "PBE0-D3(BJ)": 32.4, "r²SCAN-D4": 24.7, "LC-ωPBE-D3(BJ)": 32.6, "ωB97M-V in C-PCM": 27.8}, "energy_without_thermal_terms_by_ωB97M-V_kJ_per_mol": -30.4, "centre": "Ge2", "centre's_charge": 0.33, "centre's_neighbours": [{"atoms": "Ge2–Si5", "group": "SiH₃, which leaves", "length_ang": 2.387, "bond_order": 0.98, "charge": 0.45}, {"atoms": "Ge2–O1", "group": "OH", "length_ang": 1.886, "bond_order": 0.65, "charge": -0.92, "hydrogen_bonds_accepted": 0, "angle_from_the_leaving_atom": 101}, {"atoms": "Ge2–Si3", "group": "SiH₃", "length_ang": 2.399, "bond_order": 0.96, "charge": 0.42, "angle_from_the_leaving_atom": 115}, {"atoms": "Ge2–Si4", "group": "SiH₃", "length_ang": 2.393, "bond_order": 0.96, "charge": 0.43, "angle_from_the_leaving_atom": 115}, {"atoms": "Ge2–O7", "group": "OH₂", "length_ang": 2.728, "bond_order": 0.1, "charge": -0.83, "hydrogen_bonds_accepted": 1, "angle_from_the_leaving_atom": 74}], "other_changing_bonds": [{"atoms": "O7–H24", "length_ang": 1.167, "bond_order": 0.48}, {"atoms": "O8–H24", "length_ang": 1.265, "bond_order": 0.39}]}, {"point": "intermediate 2", "what": "an adduct", "molecules": "GeSi₃H₁₁O₂⁻ + 3 H₂O", "free_energy_at_25_C_kJ_per_mol": {"ωB97M-V": 22.8, "PBE0-D3(BJ)": 30.9, "r²SCAN-D4": 25.2, "LC-ωPBE-D3(BJ)": 29.5, "ωB97M-V in C-PCM": 22.2}, "energy_without_thermal_terms_by_ωB97M-V_kJ_per_mol": -40.4, "centre": "Ge2", "centre's_charge": 0.33, "centre's_neighbours": [{"atoms": "Ge2–Si5", "group": "SiH₃, which leaves", "length_ang": 2.385, "bond_order": 0.97, "charge": 0.43}, {"atoms": "Ge2–O1", "group": "OH", "length_ang": 2.016, "bond_order": 0.47, "charge": -0.91, "hydrogen_bonds_accepted": 1, "angle_from_the_leaving_atom": 93}, {"atoms": "Ge2–Si3", "group": "SiH₃", "length_ang": 2.39, "bond_order": 0.97, "charge": 0.43, "angle_from_the_leaving_atom": 119}, {"atoms": "Ge2–Si4", "group": "SiH₃", "length_ang": 2.388, "bond_order": 0.96, "charge": 0.42, "angle_from_the_leaving_atom": 120}, {"atoms": "Ge2–O6", "group": "OH", "length_ang": 2.223, "bond_order": 0.31, "charge": -0.88, "hydrogen_bonds_accepted": 2, "angle_from_the_leaving_atom": 85}]}, {"point": "held point 2", "what": "No lower saddle was found for this part, in which Ge2–Si5 breaks. In its place this is the structure relaxed with Ge2–Si5 held apart, from which DFT falls to the bonded side when it's let go.", "force_left_on_that_bond_eV_per_ang": 0.07, "free_energy_at_25_C_kJ_per_mol": {"ωB97M-V": 85.8, "PBE0-D3(BJ)": 90.6, "r²SCAN-D4": 88.7, "LC-ωPBE-D3(BJ)": 103.6, "ωB97M-V in C-PCM": 76.7}, "energy_without_thermal_terms_by_ωB97M-V_kJ_per_mol": 21.6, "centre": "Ge2", "centre's_charge": 0.84, "centre's_neighbours": [{"atoms": "Ge2–Si5", "group": "SiH₃, which leaves", "length_ang": 3.908, "bond_order": 0.04, "charge": -0.31}, {"atoms": "Ge2–O1", "group": "OH", "length_ang": 1.81, "bond_order": 0.8, "charge": -0.9, "hydrogen_bonds_accepted": 0, "angle_from_the_leaving_atom": 160}, {"atoms": "Ge2–Si3", "group": "SiH₃", "length_ang": 2.403, "bond_order": 0.94, "charge": 0.41, "angle_from_the_leaving_atom": 74}, {"atoms": "Ge2–Si4", "group": "SiH₃", "length_ang": 2.412, "bond_order": 0.93, "charge": 0.38, "angle_from_the_leaving_atom": 83}, {"atoms": "Ge2–O6", "group": "OH", "length_ang": 1.842, "bond_order": 0.68, "charge": -0.87, "hydrogen_bonds_accepted": 1, "angle_from_the_leaving_atom": 60}]}, "intermediate 1", "saddle 1", "the products' complex"], "barrier_at_25_C_kJ_per_mol": {"ωB97M-V": 87.4, "PBE0-D3(BJ)": 90.6, "r²SCAN-D4": 88.7, "LC-ωPBE-D3(BJ)": 103.6, "ωB97M-V in C-PCM": 81.3}}, "net_reaction": {"about": "That bond's reaction with the neutral reagent, between separate molecules in the continuum with no explicit water, each at 1 mol/L but for water, which is pure. Against eight measured equilibria, ωB97M-V's net reactions are 28 kJ/mol (109%) too favourable for the four in which HF replaces a borate's OH, and 6 (47%) off on average for the rest.", "smiles": "O + [OH][Ge]([SiH3])([SiH3])[SiH3] >> [OH][Ge]([OH])([SiH3])[SiH3] + [SiH4]", "free_energy_at_25_C_kJ_per_mol": {"ωB97M-V": -26.0, "PBE0-D3(BJ)": -9.1, "r²SCAN-D4": -21.6, "LC-ωPBE-D3(BJ)": -15.9, "CCSD(T)": -18.8, "ωB97M-V in C-PCM": -27.4}, "energy_without_thermal_terms_by_ωB97M-V_kJ_per_mol": -8.1}, "starts_in_the_search": 8807, "series": ["Ge–SiH₃, with OH or SiH₃ on the centre, in which what changes is the number of SiH₃ groups on the centre", "Ge(OH)–SiH₃, with SiH₃ or GeH₃ on the centre, in which what changes is the number of GeH₃ groups on the centre", "M(OH) with three M′H₃ groups, one of which leaves, in which what changes is the elements M and M′", "Ge(SiH₃)₂(OH)–SiH₃ with each etchant"], "structures_ang": {"the separate cluster": ["O 1.787 0.954 -0.810", "Ge 0.280 0.121 -0.129", "Si 0.754 -2.191 -0.544", "Si 0.159 0.656 2.212", "Si -1.613 0.937 -1.366", "H 1.730 1.917 -0.717", "H 2.006 -2.586 0.151", "H -0.370 -3.017 -0.034", "H 0.911 -2.425 -2.002", "H 1.381 0.179 2.909", "H 0.044 2.127 2.390", "H -1.032 0.000 2.812", "H -1.741 2.407 -1.185", "H -2.851 0.278 -0.875", "H -1.443 0.642 -2.812"], "the reactants' complex": ["O -0.193 -0.877 0.534", "Ge 0.044 0.175 -0.899", "Si 1.725 -0.827 -2.296", "Si 0.755 2.351 -0.160", "Si -2.058 0.331 -2.055", "O 1.923 -0.875 2.041", "O 0.558 1.004 3.623", "O -1.778 0.266 2.246", "O -1.132 -3.225 -0.135", "H 1.114 -0.900 1.420", "H 2.001 0.007 -3.497", "H 1.295 -2.176 -2.755", "H 2.997 -0.984 -1.538", "H 0.968 3.254 -1.324", "H 2.033 2.264 0.597", "H -0.268 2.971 0.724", "H -1.950 1.171 -3.279", "H -3.092 0.933 -1.169", "H -2.531 -1.022 -2.458", "H 2.637 -0.504 1.503", "H 1.146 0.391 3.127", "H -0.320 0.842 3.209", "H -2.209 0.992 1.772", "H -1.190 -0.189 1.548", "H -1.703 -3.059 -0.899", "H -0.773 -2.311 0.118"], "held point 1": ["O -1.131 0.243 -0.814", "Ge -0.178 -1.164 -0.145", "Si 1.576 -0.388 1.314", "Si 0.339 -2.698 -1.937", "Si 1.549 1.572 -2.337", "O -1.532 -1.838 0.898", "O -2.057 1.854 1.221", "O 0.278 3.275 0.481", "O -1.966 -0.246 3.100", "H -0.480 0.860 -1.252", "H 2.024 -1.539 2.142", "H 1.062 0.684 2.199", "H 2.719 0.112 0.512", "H -0.114 -2.109 -3.221", "H 1.803 -2.936 -1.977", "H -0.364 -3.985 -1.698", "H 2.043 0.147 -2.582", "H 1.430 1.992 -3.798", "H 2.908 2.199 -2.051", "H -1.381 -2.765 1.142", "H -2.039 1.236 1.985", "H -1.821 1.271 0.460", "H 0.528 2.745 -0.312", "H -0.514 2.812 0.833", "H -2.834 -0.452 3.477", "H -1.850 -0.888 2.358"], "intermediate 1": ["O -0.044 -1.233 -1.169", "Ge -0.949 -0.416 0.196", "Si -2.462 1.077 -0.919", "Si -1.702 -2.085 1.750", "Si 0.613 3.371 -0.461", "O 0.296 0.519 1.151", "O 2.489 -0.959 1.698", "O 1.277 0.545 -2.807", "O 1.786 -2.944 -0.038", "H 0.602 -1.897 -0.819", "H -3.623 0.282 -1.402", "H -1.803 1.720 -2.080", "H -2.945 2.101 0.038", "H -0.526 -2.741 2.373", "H -2.526 -1.438 2.803", "H -2.519 -3.099 1.037", "H 1.678 4.418 -0.149", "H 0.954 3.217 -1.947", "H -0.557 4.329 -0.654", "H 0.453 1.423 0.716", "H 1.702 -0.370 1.541", "H 2.452 -1.186 2.639", "H 0.812 -0.094 -2.214", "H 1.131 1.413 -2.389", "H 2.079 -2.301 0.658", "H 1.333 -3.651 0.447"], "saddle 1": ["O -0.807 -1.996 -0.885", "Ge 0.507 -0.885 -0.256", "Si 1.561 -2.189 1.466", "Si 1.816 -0.105 -2.117", "Si -0.867 0.166 3.458", "O -0.299 0.559 0.455", "O -2.114 -0.565 -2.899", "O 1.068 2.862 0.133", "O -2.135 1.564 -1.194", "H -1.282 -1.570 -1.637", "H 0.547 -2.759 2.389", "H 2.322 -3.305 0.844", "H 2.506 -1.339 2.234", "H 3.052 0.561 -1.631", "H 1.023 0.866 -2.914", "H 2.199 -1.246 -2.990", "H -1.506 1.317 4.203", "H 0.328 -0.128 4.337", "H -1.790 -0.974 3.828", "H -0.545 0.410 1.675", "H -1.501 -0.384 -3.627", "H -2.129 0.269 -2.362", "H 0.565 2.011 0.254", "H 0.684 3.260 -0.662", "H -1.449 1.218 -0.549", "H -1.753 2.379 -1.553"], "the products' complex": ["O 0.588 -2.412 1.068", "Ge 0.475 -0.926 -0.064", "Si 2.484 -0.948 -1.398", "Si -1.599 -1.417 -1.203", "Si -0.802 2.658 -1.514", "O 0.403 0.506 0.946", "O 2.539 1.994 0.931", "O -1.762 -2.099 2.584", "O -1.817 0.685 2.236", "H 1.386 -2.370 1.618", "H 3.683 -0.983 -0.520", "H 2.508 -2.149 -2.276", "H 2.552 0.264 -2.256", "H -1.440 -1.233 -2.670", "H -2.681 -0.515 -0.731", "H -2.004 -2.826 -0.953", "H -1.328 3.538 -2.589", "H -1.886 2.388 -0.541", "H -0.342 1.389 -2.126", "H 0.332 3.338 -0.847", "H 3.198 1.511 1.450", "H 1.713 1.404 0.947", "H -1.856 -1.123 2.488", "H -0.917 -2.295 2.121", "H -0.941 0.652 1.704", "H -2.486 0.970 1.595"], "saddle 2": ["O -2.368 2.786 -0.250", "Ge -1.043 1.494 0.110", "Si -1.385 -0.203 -1.551", "Si 1.053 2.631 -0.084", "Si -1.638 0.847 2.328", "O -0.036 -2.921 1.141", "O 0.821 -0.348 0.868", "O 2.446 -1.104 -0.773", "O 1.284 -3.382 -1.344", "H -2.260 3.155 -1.139", "H -1.861 -1.471 -0.942", "H -2.421 0.262 -2.514", "H -0.141 -0.480 -2.313", "H 1.777 2.644 1.214", "H 1.917 1.985 -1.105", "H 0.840 4.047 -0.499", "H -2.797 1.650 2.810", "H -2.022 -0.586 2.378", "H -0.507 1.072 3.264", "H 1.741 -2.488 -1.196", "H 1.316 -0.034 1.638", "H 0.219 -1.962 1.141", "H 2.452 -0.469 -1.504", "H 1.617 -0.669 0.078", "H 0.352 -3.236 0.296", "H 0.644 -3.222 -2.053"], "intermediate 2": ["O -0.994 2.102 -0.942", "Ge -0.205 0.392 -0.221", "Si -2.158 -0.882 -0.743", "Si 1.689 0.286 -1.669", "Si 0.036 1.300 1.972", "O 0.632 -1.460 0.678", "O -1.044 -2.541 2.412", "O 0.878 3.984 -0.670", "O 0.990 -3.554 -0.896", "H -1.213 2.013 -1.882", "H -2.687 -0.447 -2.066", "H -1.924 -2.347 -0.801", "H -3.222 -0.621 0.265", "H 1.747 1.422 -2.630", "H 1.670 -0.974 -2.461", "H 2.947 0.296 -0.873", "H -0.352 2.734 2.066", "H 1.450 1.176 2.420", "H -0.808 0.539 2.933", "H 1.484 -1.285 1.105", "H -0.396 -2.110 1.772", "H -1.398 -1.806 2.933", "H 0.155 3.300 -0.780", "H 0.673 4.425 0.167", "H 0.860 -2.741 -0.316", "H 1.189 -3.198 -1.774"], "held point 2": ["O 1.680 1.832 -0.241", "Ge 0.099 1.014 -0.568", "Si -1.226 2.534 -1.875", "Si 0.379 -1.238 -1.385", "Si -3.611 -0.117 -0.090", "O -0.639 0.933 1.118", "O 2.630 -1.971 1.648", "O 3.714 0.051 0.191", "O 0.455 -0.850 2.815", "H 2.413 1.191 -0.062", "H -1.917 3.499 -0.983", "H -2.229 1.773 -2.660", "H -0.350 3.285 -2.815", "H 1.763 -1.447 -1.883", "H 0.092 -2.210 -0.302", "H -0.572 -1.455 -2.504", "H -4.708 0.834 -0.563", "H -4.507 -1.039 0.737", "H -3.568 -0.985 -1.345", "H -1.586 0.645 0.958", "H 1.803 -1.603 2.059", "H 2.333 -2.708 1.094", "H 4.409 0.435 0.747", "H 3.345 -0.701 0.723", "H 0.037 -0.200 2.186", "H -0.240 -1.500 3.001"]}, "run_times": ["search by a learned potential (OrbMol-v2) plus a model of solvation (26 atoms): 978 s on 32 vCPUs (AMD EPYC).", "convergence of saddles, with the descents to their ends, by B3LYP-D4 in C-PCM water, in PySCF, 5 runs (26 atoms): 519 to 2,051 s each on 8 vCPUs (AMD EPYC).", "relaxation of the lowest candidates by B3LYP-D4 in C-PCM water, in PySCF, 4 runs (26 atoms): 346 to 621 s each on 8 vCPUs (AMD EPYC).", "vibrations by B3LYP-D4 in C-PCM water, in PySCF, 10 runs (13 to 26 atoms): 110 to 1,059 s each on 16 vCPUs (AMD EPYC, Intel Xeon).", "search by a learned potential (OrbMol-v2) plus a model of solvation, 3 runs (11 to 15 atoms): 30 to 298 s each on 16 vCPUs (AMD EPYC).", "relaxation of the lowest candidates by B3LYP-D4 in C-PCM water, in PySCF, 5 runs (3 to 15 atoms): 15 to 128 s each on 4 vCPUs (AMD EPYC).", "vibrations by B3LYP-D4 in C-PCM water, in PySCF, 3 runs (3 to 11 atoms): 7 to 101 s each on 4 vCPUs (AMD EPYC).", "search by a learned potential (OrbMol-v2) plus a model of solvation, 2 runs (3 to 5 atoms): 10 to 16 s each on 4 vCPUs (AMD EPYC).", "def2-TZVPD single points in PySCF, in four functionals in SMD water, and in ωB97M-V also in C-PCM and a vacuum, 13 runs (3 to 26 atoms): 18 to 1,076 s each on 4 vCPUs (AMD EPYC, Intel Xeon)."]}